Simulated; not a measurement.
{"formula": "LaZrRh", "space_group": "P4/nmm", "property": "electric field gradients and quadrupole couplings", "method": {"name": "r²SCAN", "program": "dft", "known_error": "In our tests on 74 crystals, 83 quadrupole couplings of various elements lay typically 10% from the measured ones, and within 25% four times in five, though small ones can be far off."}, "notes": ["The gradients are for atoms at rest. Vzz is the tensor's principal value of largest size. A coupling is the size of eQVzz/h, for the isotope's tabulated quadrupole moment Q (Stone, IAEA, INDC(NDS)-0833, 2021)."], "caution": "Some of these results are doubtful; see the notes after them.", "values": {"sites": {"La": {"Vzz_1e21_V_per_m2": 4.46, "asymmetry": 0.0, "Vzz_axis": "along c (towards a neighbouring Rh)", "isotope": "139La", "quadrupole_coupling_size_MHz": 22.2, "highest_NQR_line_MHz": 4.76}, "Zr": {"Vzz_1e21_V_per_m2": 6.11, "asymmetry": 0.0, "isotope": "91Zr", "quadrupole_coupling_size_MHz": 26.0, "highest_NQR_line_MHz": 7.8}, "Rh": {"Vzz_1e21_V_per_m2": 5.38, "asymmetry": 0.0}}}, "structure": {"origin_choice": 2, "cell": {"a": 4.727, "c": 6.637}, "sites": [["La", "2c", 0.25, 0.25, 0.3829], ["Zr", "2a", 0.75, 0.25, 0], ["Rh", "2c", 0.25, 0.25, 0.8064]], "relaxed_in": "r²SCAN", "starting_structure": "a calculated one from the Open Quantum Materials Database"}, "ground_state": {"method": "r²SCAN", "program": "dft", "energy_above_hull_meV_per_atom": 0, "magnetic_order": "none"}, "notes_on_the_results": {"notes": ["At Zr and Rh, a coarser mesh of k-points may change the gradient by up to a quarter, or by 0.04 × 10²¹ V/m² where it is small."]}, "run_times": {"this_property": ["r²SCAN single point with electric field gradients (6 atoms, 2,592 k-points): 14 s on 16 vCPUs (AMD EPYC).", "r²SCAN single point with electric field gradients (6 atoms, 1,280 k-points): 21 s on 4 vCPUs (AMD EPYC).", "Together these used 5.1 vCPU-minutes."]}}